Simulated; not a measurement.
{"formula": "CdS", "space_group": "Fm-3m", "property": "core-level binding energy in X-ray photoemission", "of": {"line": "Cd 3d5/2"}, "method": {"name": "HSE06 without the valence electrons' spin–orbit coupling, with a core electron taken out of one atom in a supercell of 32 atoms, and the valence electrons relaxed (ΔSCF)", "program": "dft", "known_error": "In our tests without moments, this calculation in HSE06 put 15 measured lines of elements past Ti too low by 0.4 to 2.8 eV, so only differences between one element's crystals should be set against measurements."}, "notes": ["The hole leaves the supercell charged. The DFT code adds 0.31 eV for its periodic images, with the electrons' permittivity of 7.8 that it gives in r²SCAN.", "Counted from the valence band's top, an energy tells as much of that top as of the atom's charge, and a spectrum that is counted from the Fermi level would lie higher.", "The energies are the calculation's own, with no measured line to set their scale. In the supercell, the DFT code's search for a lower state of the electrons was off. Satellites, vibrations and surfaces are left out.", "The remaining notes are on the crystal's structure and ground state.", "A real form can lie above another if it is made at high pressure or temperature. DFT can also misrank two forms, as r²SCAN puts rutile above anatase, and hcp Co above bcc."], "caution": "The crystal's structure or ground state is in some doubt; see the notes after the results.", "values": {"binding_energy_from_the_valence_band_top_eV": 401.51, "counted_from": "the valence band's top"}, "structure": {"cell": {"a": 5.453}, "sites": [["Cd", "4a", 0, 0, 0], ["S", "4b", 0.5, 0.5, 0.5]], "relaxed_in": "r²SCAN", "starting_structure": "a calculated one from the Materials Project"}, "ground_state": {"method": "r²SCAN", "program": "dft", "energy_above_hull_meV_per_atom": 80, "magnetic_order": "none"}, "notes_on_the_results": {"notes": ["The same calculation in plain r²SCAN gives 404.12 eV. Part of that difference is the core's own, and alike in all of the element's crystals.", "The remaining notes are on the crystal's structure and ground state.", "The crystal lies 80 meV per atom above another structure of this formula, a measured one (COD 1011054) in space group P6_3mc.", "At its size, the gap in r²SCAN is typically 20 to 40% too narrow, by our tests, and can be under half the real one."]}, "run_times": {"this_property": ["HSE06 single point (2 atoms, 432 k-points): 6 s on 16 vCPUs (AMD EPYC).", "r²SCAN DFPT permittivity and Born charges with their ground state (2 atoms, 9×9×9 k-mesh, 10×10×10 k-mesh for the field's response in a reduced basis): 34 s on 4 vCPUs (AMD EPYC).", "pydefect, image-charge correction: 2 s on 4 vCPUs (Intel Xeon).", "HSE06 ΔSCF core-level binding energy from a ground state and a spin-polarised core-hole run (32 atoms, 3×3×3 k-mesh): 5.1 min on 16 vCPUs (AMD EPYC).", "r²SCAN single point (2 atoms, 432 k-points): 1 s on 4 vCPUs (AMD EPYC).", "r²SCAN ΔSCF core-level binding energy from a ground state and a spin-polarised core-hole run (32 atoms, 3×3×3 k-mesh): 12 s on 16 vCPUs (AMD EPYC).", "Together these used 89 vCPU-minutes."]}}